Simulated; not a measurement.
{"formula": "La2Ir3Sn", "space_group": "R-3m", "property": "Mössbauer parameters", "of": {"nucleus": "193Ir"}, "method": {"name": "r²SCAN", "program": "dft", "known_error": "These runs use's own PAW data, which differ from the ground state's."}, "notes": ["Spin–orbit coupling is left out, which can move the gradients at and beside Ir and Sn. In our tests it moved some heavy elements' by next to nothing, and Bi's in Bi₂Se₃ by over half.", "Where the asymmetry is near 1, the signs and Vzz's axis say little."], "values": {"sites": {"Ir": {"isomer_shift_mm_per_s": 0.19, "quadrupole_splitting_mm_per_s": 2.7, "Vzz_1e21_V_per_m2": 15.2, "asymmetry": 0.99}}}, "structure": {"cell": {"a": 5.779, "c": 12.737}, "sites": [["La", "6c", 0, 0, 0.3753], ["Ir", "9d", 0.5, 0, 0.5], ["Sn", "3a", 0, 0, 0]], "relaxed_in": "r²SCAN", "starting_structure": "a guess, made by putting other elements into a known structure and scaling its cell"}, "ground_state": {"method": "r²SCAN", "program": "dft", "energy_above_hull_meV_per_atom": 110, "magnetic_order": "none"}, "notes_on_the_results": {"notes": ["The parameters are for atoms at rest. Velocities are for the γ ray of 73 keV. The splitting has the sign of eQVzz, for the ground level's tabulated quadrupole moment Q of +751 mb (Stone, IAEA, INDC(NDS)-0833, 2021).", "At Ir the asymmetry is so near 1 that the quadrupole splitting and Vzz have no sign.", "By Löwdin's projections in the DFT code, Ir's d orbitals hold 8.10 electrons, and dxy + dx²−y² − (dxz + dyz)/2 − dz² is −0.10, with z along the axis of Vzz. These counts move charge from anions to cations, so they compare only between sites with like neighbours, and to about 0.03 electron. A positive imbalance makes Vzz more positive, but uneven p orbitals, which aren't counted, often outweigh it.", "The isomer shift is against Ir metal, from the density at the nucleus by a straight line that is fitted to the measured shifts of 7 sites. So few sites make the known error itself unsure, and five of them are complex ions, which we calculated in salts of our own choice."]}, "run_times": {"this_property": ["r²SCAN single point with electric field gradients (6 atoms, 15×15×15 k-mesh): 94 s on 4 vCPUs (Intel Xeon).", "r²SCAN single point with electric field gradients on a coarser k-mesh as a check (6 atoms, 12×12×12 k-mesh): 50 s on 4 vCPUs (Intel Xeon).", "r²SCAN single point (6 atoms, 9×9×9 k-mesh): 17 s on 4 vCPUs (AMD EPYC).", "Together these used 11 vCPU-minutes."]}}